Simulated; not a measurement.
{"fragment": "SiH2Br", "formula": "SiH2Br", "face": "Mo(110)", "about": "Part of a network of reactions for the thermal atomic layer deposition of Mo on itself. The slab was cut from the crystal at rev-vdW-DF2's lattice (a = 3.149 Å), and is 6.7 Å thick, with its lowest 50% of atoms held. In rev-vdW-DF2's tests of this slab with Cl, CO and an adatom, a finer k-mesh than the energies' moved an energy of adsorption by up to 0.03 eV (1.5%), a wider cell (where the site was the same) by 0.02 eV (0.8%), and more held layers by 0.02 eV (0.9%), where the percentages are of those energies' mean size. ", "method": "Plane-wave PAW DFT. rev-vdW-DF2 made the structures and vibrations, from starts that learned potentials proposed, and r²SCAN+rVV10, optB88-vdW and RPBE are single points on those structures. optB88-vdW is close kin to rev-vdW-DF2, so their agreement shows little, and RPBE has no dispersion, so it binds large fragments too weakly. A star marks what is adsorbed. Each fragment is alone in its cell on a clean face, where a film that grows is crowded and rough. Energies are electronic, with no zero-point energy unless they say so. The slab is Mo64, with its lowest 32 atoms held, in a cell of 1.12 nm² by 25 Å, with a dipole correction. Its k-mesh is 2×2 shifted for structures and 3×3 for energies, which are extrapolated from a Gaussian smearing of 0.2 eV. Each energy had a search for lower electronic states. rev-vdW-DF2's also tested for a magnet, and the other methods have spin only where it found one. Free molecules and solids were relaxed in rev-vdW-DF2 too, in cells and meshes of their own, and each method has one cutoff for them and the slab. Atoms count as bonded within 1.22 times the sum of their covalent radii plus 0.1 Å, and hollows of different stacking aren't told apart. Wavenumbers are with the slab held still, so by the reduced mass the stretch of a bond to one of its atoms is too low, by up to about half where that atom is much the lighter.", "search": "The learned potential PET-MAD relaxed 40 starts, which were made by docking it at random sites. It then tried 16 changes to the lowest. Another learned potential relaxed 96 more starts. DFT relaxed 3 of the proposed structures.", "known_errors": ["Against 9 binding energies of H, O and small molecules on Ru, Rh and Ir, derived from measurements, the mean absolute error was 0.33 eV (29% of the mean size) in rev-vdW-DF2, 0.49 (43%) in r²SCAN+rVV10, 0.33 (29%) in optB88-vdW and 0.29 (25%) in RPBE. In rev-vdW-DF2, all of them were too strong. RPBE's error is mostly that of NH₃ and two alkanes, which it binds too weakly or not at all. In rev-vdW-DF2, 7 differences between them of over 0.2 eV (0.61 on average) were 25% off, and 100% had the right sign. So rev-vdW-DF2 missed our pass mark (0.2 eV and 25%, with differences under 50% off and 85% right in sign). Trends between faces are barely tested. No measured case had a halogen, a precursor or a large ligand, or was on Mo or a compound.", "A random 75 early fragments were searched again, about three times as hard and from another seed. In rev-vdW-DF2 that found a state over 0.1 eV lower (3% of a mean formation energy) in 6 of them, by at most 0.8 eV. The larger ones among them had had about 50 to 65 starts on PET-MAD, where later ones have 112."], "first_starts_that_became_something_else_on_PET-MAD": {"SiH* + Br* + H*": 17, "Br* + 2 H* + Si*": 8, "SiH2* + Br*": 6, "SiBr* + 2 H*": 2}, "formation_energy_eV": {"reaction": "SiH4(g) + HBr(g) → SiH2Br* + 1.5 H2(g)", "rev-vdW-DF2": -2.99, "r²SCAN+rVV10": -3.27, "optB88-vdW": -2.88, "RPBE": -2.34, "range": "0.93 eV, 32% of their mean size (0.39 eV without RPBE)", "signs": "agree"}, "in_rev-vdW-DF2": {"bonded": "Si to 3 Mo; H to 1 Mo (×2)", "bonds_to_the_slab_Å": {"Si1–Mo(s)": [2.5, 2.54, 2.56], "H2–Mo(s)": [1.85], "H3–Mo(s)": [1.84]}, "own_bonds_Å": {"Si1–H2": 1.69, "Si1–H3": 1.74, "Si1–Br4": 2.24}, "bader_charge_e": -0.56, "bader_charges_e": {"Si1": 1.11, "H2": -0.54, "H3": -0.5, "Br4": -0.64}, "work_function_eV": {"clean": 4.84, "with_it": 5.04}, "d_band_centre_of_the_bonded_atoms_when_clean_eV": -0.21, "largest_move_of_a_slab_atom_Å": 0.12, "wavenumbers_cm-1": "39 40 131 201 227 400 479 536 915 1135 1452 1475", "structure_Å": "Si1 0.00 0.00 1.88; H2 -1.22 -1.17 1.87; H3 1.28 -1.17 1.91; Br4 -0.06 0.32 4.09; Mo(s) -1.39 -1.04 0.03; Mo(s) 1.47 -1.08 0.08; Mo(s) 0.47 1.58 0.00"}, "doubts": ["Some of these results are doubtful; see the notes after them."], "notes_on_the_results": {"doubts": ["In DFT 2 of its 3 starts didn't stay whole, and the lowest of those became SiBr* + 2 H*, so this minimum may be a high and short-lived one, whose energy is no guide to how strongly the face binds it."]}, "run_times": ["a search for a fragment's poses with the learned potential PET-MAD (68 atoms): 126 s on 16 vCPUs (AMD EPYC).", "relaxations with a learned potential, and not DFT (68 atoms): 8 s on one shared H100.", "rev-vdW-DF2 relaxation of a slab, 4 runs (64 to 68 atoms): 29 to 716 s each on 16 vCPUs (AMD EPYC, Intel Xeon).", "rev-vdW-DF2 single point on a slab, with a search for lower electronic states, 3 runs (64 to 68 atoms): 20 to 589 s each on 16 vCPUs (AMD EPYC, Intel Xeon).", "r²SCAN+rVV10 single point on a slab, with a search for lower electronic states, 2 runs (64 to 68 atoms): 160 to 166 s each on 16 vCPUs (AMD EPYC).", "optB88-vdW single point on a slab, with a search for lower electronic states, 2 runs (64 to 68 atoms): 41 to 97 s each on 16 vCPUs (AMD EPYC, Intel Xeon).", "RPBE single point on a slab, with a search for lower electronic states, 2 runs (64 to 68 atoms): 45 to 125 s each on 16 vCPUs (AMD EPYC, Intel Xeon).", "rev-vdW-DF2 force constants of an adsorbate by finite differences in the DFT code (68 atoms): 870 s on 16 vCPUs (Intel Xeon)."]}